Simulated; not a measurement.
{"formula": "V4O7", "space_group": "P-1", "property": "sound speeds, the Debye temperature, and rough estimates of the thermal conductivity", "method": {"name": "Christoffel's equation for sound, starting from the crystal as relaxed in vdW-DF-cx", "program": "VASP 6.6.1", "in_general": "The elastic constants, from strained cells in the ground state's own method, give the speeds and the Debye temperature. Cahill's model gives the conductivity of a glass, and Slack's formula a rough one for the crystal, with no scattering calculated and the anharmonicity guessed from Poisson's ratio. In our test on 51 measured crystals, with r²SCAN's elastic constants, Slack's was typically off by a factor of 2.6, either way. The ground state's own program gives the stresses. Our own scripts fit the elastic constants to them, and apply the published formulas.", "caveats": ["The ground state's runs didn't search the filling of the open d or f shell, so a state of lower energy, perhaps with a gap, may have been missed."]}, "structure": {"cell": {"a": 5.491, "b": 6.738, "c": 6.987, "alpha": 64.42, "beta": 70.67, "gamma": 75.18}, "sites": [["V", "2i", 0.1796, 0.1042, 0.2594], ["V", "2i", 0.1865, 0.0928, 0.7622], ["V", "2i", 0.2812, 0.6298, 0.5838], ["V", "2i", 0.291, 0.6296, 0.0812], ["O", "2i", 0.0273, 0.1728, 0.019], ["O", "2i", 0.0848, 0.3906, 0.2584], ["O", "2i", 0.1706, 0.7758, 0.2977], ["O", "2i", 0.2069, 0.947, 0.5649], ["O", "2i", 0.3541, 0.3341, 0.5902], ["O", "2i", 0.398, 0.5324, 0.8402], ["O", "2i", 0.4714, 0.8977, 0.8626]], "relaxed_in": "vdW-DF-cx", "starting_structure": "a measured one from the Crystallography Open Database"}, "values": {"longitudinal_sound_speed_of_a_polycrystal_in_km/s": null, "shear_sound_speed_of_a_polycrystal_in_km/s": null, "Debye_mean_of_the_sound_speeds_in_km/s": null, "highest_sound_speed_in_any_direction_in_km/s": null, "lowest_sound_speed_in_any_direction_in_km/s": null, "acoustic_impedance_of_a_polycrystal_in_MRayl": null, "Debye_temperature_from_the_elastic_constants_in_K": null, "least_lattice_thermal_conductivity_at_300_K_by_Cahill's_model_in_W/(m_K)": null, "lattice_thermal_conductivity_at_300_K_by_Slack's_formula_in_W/(m_K)": null}, "notes_on_the_results": {"notes": ["Sound, from the elastic constants by VASP's vdW-DF-cx: not settled, since a strained cell's calculation failed."]}, "run_times": {"this_calculation": ["The learned potential PET-OMat, finite-difference Hessian to precondition DFT's relaxation, 11 runs (22 atoms): 12 to 14 s each on 4 vCPUs (Intel Xeon), summing to 2.4 min.", "VASP, vdW-DF-cx relaxation in a fixed cell for the elastic constants, 10 runs (22 atoms, 576 k-points, spin-polarised): from 6.1 h (8 steps) to 16 h (13 steps) on 32 vCPUs (Intel Xeon), summing to 84 h.", "VASP, vdW-DF-cx relaxation in a fixed cell for the elastic constants, unfinished (22 atoms, 576 k-points, spin-polarised): 19 h on 32 vCPUs (Intel Xeon).", "Together these used 3312 vCPU-hours."]}}